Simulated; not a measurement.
{"film": "amorphous In–Ga oxide (In:Ga = 2:1)", "defect": "two H in an oxygen vacancy", "method": "Plane-wave PAW DFT in VASP 6.6.1, with the potentials In_d, Ga_d_GW, Zn, O and H, at 450 eV, in a periodic amorphous cell of about 72 metal atoms, made self-consistent at the one k-point (¼, ¼, ¼). Each run begins with a rough one in PBEsol, which in a charged cell gives a BRMIX warning, as it starts from neutral atoms. Every run is a single point at a structure that r²SCAN relaxed in our DFT code, in a cell that a learned potential had quenched. A defect's structure is a minimum from a search about one site. It needn't be the lowest there, nor its charge the stable one. The cell has one defect for about 100 O, and a uniform background cancels any charge. Its O are matched to the perfect film's by the least movement, which also names any vacant site, and a distance from the defect is from the nearest of that site and its H. r²SCAN and LAK are meta-GGAs, and HSE06 is a screened hybrid. A shift is a core electron's binding energy, as XPS sees it, less its element's mean in the perfect cell. An initial-state shift has no hole, and is that of the depth of r²SCAN's 1s level, for the metals too. A shift with the hole comes from the cost in total energy of taking an electron from one atom's O 1s, In 3d, Ga 2p or Zn 2p shell and out of the cell, while the valence electrons relax, without spin, and the atoms and the other core electrons are held. That cost less the 1s level's depth is set against its mean over eight O, or two atoms of that metal, drawn at random from the perfect cell, and the difference is added to the initial-state shift. A defect's cell is aligned with the perfect one on the levels of the half of the atoms that lie furthest from the defect. The atoms described are any hydroxyl's O, the nearest metal to any H on metal and, where electrons are trapped, the nearby metal or pair of metals whose spheres gain most s electrons in r²SCAN. Beside an H, those must also match the metals that hold the electrons in our DFT code. If that leaves no O or no metal, the most changed one is added, which is that within 4 Å whose 1s level the defect moves most, up or down. In, Ga and Zn count as bonded to O within 2.65, 2.35 and 2.5 Å, and to H within 2.45, 2.2 and 2.25, and H to O within 1.3.", "film's_making": "The film is modelled by 8 cubic, periodic and stoichiometric cells of 180 atoms, with no surface and no hydrogen of their own. A learned potential cooled each from a melt, at 10 K/ps from 1,900 to 700 K, at no pressure. r²SCAN relaxed the cells to zero pressure, though a cube keeps a shear stress of about 1 GPa, and aged them: it put a vacancy (neutral, and +2) or a proton at each O, or a hydride beside each metal atom, relaxed, undid that and relaxed again, and kept any form that was over 0.04 eV lower with no O–O or metal–metal bond. A wider search can still find lower ones. A sputtered or ALD film isn't made so, and its structure may differ.", "known_errors": "An initial-state shift can have the wrong sign beside a defect: in our first 450 or so defects, r²SCAN's hole added 0.4 to 1.0 eV at a hydroxyl, and took 0.3 to 1.0 eV from a metal with trapped electrons, 0.2 ± 0.1 from a hydride's metal and 0.1 ± 0.2 from an O beside a vacancy. Beside a charged defect that was alone, with no free carriers, the shifts would be roughly 0.2 eV higher for each positive charge and lower for each negative one, which can be 100% of them, and that isn't added. The few drawn atoms leave the zero of the shifts with a hole unsure by about 0.04 eV, or 8% of a shift of 0.5 eV. In five defects' cells, a cutoff of 600 eV or four k-points moved r²SCAN's shifts by at most 0.01 eV, or 2% of their mean size. Between gases, such shifts were within about 5% of those of PySCF with all electrons, though each metal had only two or three gases. No larger cell was tried, and no second code has repeated a film.", "lab_check": "Against hydroxyls' measured O 1s shifts in eight crystalline hydroxides and oxyhydroxides, r²SCAN's were 14% (0.16 eV) off on average, mostly too small, which passes our bar of 25%. LAK's and HSE06's were 12% off. In amorphous InGaZnO₄, ZnGa₂O₄ and ZnAl₂O₄, seven separations of O 1s from a metal's line, less the same in that metal's own oxide, were 92% (0.23 eV) off in r²SCAN, which misses that bar, though the sources themselves scatter by 0.1 to 0.3 eV. The shifts of metal–metal bonds in GaSe and InSe had the right sign and were 33% too small, but are too few for a test. No shift at a vacancy or a hydride was checked.", "series": "XPS shifts: pairs of H in oxygen vacancies in amorphous In–Ga oxide (In:Ga = 2:1)", "cell": {"name": "cell 5, site 160", "atoms_with_no_defect": "In48 Ga24 O108", "side_Å": 13.2, "film's_density_g/cm³": 6.44}, "charge": "+2", "hydrogen_is": "one H on metal and a hydroxyl", "metals_about_the_vacant_site_in_the_perfect_film": "InGa2", "atoms_within_4_Å_of_the_defect_or_described_below,_by_their_numbers_in_this_cell,_xyz_in_Å": "the vacant site: 0.14 0.23 -0.47; H 179: 0.00 0.00 0.00; H 180: 0.67 -0.85 -3.74; O 168: 1.43 -1.50 -3.89; O 114: -0.47 0.08 -3.36; Ga 64: -1.57 0.69 0.36; Ga 51: 1.01 -1.39 -0.44; O 173: 2.10 -0.11 -1.46; Ga 66: 0.88 -3.16 -3.26; Ga 56: 3.16 -0.77 -3.32; In 40: 1.03 1.49 -2.58; O 158: 0.02 -2.35 -1.67; O 165: 0.06 -2.51 0.94; O 118: -1.99 -0.38 1.84; O 111: 2.70 1.10 -3.86; In 32: -1.74 -1.57 -2.46; O 172: -2.06 1.94 -1.03; Ga 71: -1.73 0.29 -4.74; O 97: -2.66 -0.62 -0.79; O 116: -0.97 -3.22 -3.92; O 157: -1.28 2.28 1.37; O 110: 2.02 2.67 -1.08; In 14: -0.50 -2.80 -6.01; O 128: 0.73 1.04 -6.39; O 101: 3.53 -1.00 -5.35; O 144: -1.67 -0.97 -6.07; In 41: 3.33 1.18 -0.19; O 133: 1.22 -3.82 -5.22; In 7: -0.85 -1.94 2.75; O 117: 2.49 -2.47 0.02; O 152: 3.07 0.19 1.72; O 154: 0.83 -1.72 6.05; In 17: 2.73 0.66 -6.27; O 82: 3.84 -2.47 -2.81; O 136: 0.75 -0.64 3.62; O 171: -3.12 -0.21 -3.60; O 80: 1.14 2.14 3.01; O 78: 0.43 3.02 -3.83; Ga 58: 0.11 2.55 -5.60; In 45: 3.14 -3.04 -5.86; Ga 57: -0.68 2.37 3.07; O 146: 1.96 -4.38 -2.45", "about_this_form": ["The film doesn't go back once this defect is undone, so its changes include a lasting rearrangement."], "atoms": [{"line": "O 1s of atom 168", "is": "a hydroxyl's O", "neighbours_(and_how_many_O_each_metal_has)": "Ga at 1.86 Å (5 O), Ga at 1.96 Å (6 O); H at 1.014 Å", "from_the_defect_Å": 1.01, "in_the_perfect_film": "Ga at 1.84 Å (5 O), Ga at 1.84 Å (5 O), In at 2.26 Å (6 O)", "moved_from_there_Å": 0.69, "initial-state_shift_in_r²SCAN_eV": 0.53, "of_which_the_change_from_the_perfect_film_eV": 0.83, "shift_with_the_hole_eV": {"r²SCAN": 1.29, "LAK": 1.4, "HSE06": 1.28}}, {"line": "Ga 2p of atom 64", "is": "the nearest metal to an H on metal", "neighbours": "O at 1.87, 1.90, 1.93 and 2.06 Å; H at 1.75 Å; nearest metal In at 3.17 Å", "from_the_defect_Å": 1.75, "in_the_perfect_film": "O at 1.85, 1.87, 1.92, 1.92 and 2.24 Å; nearest metal In at 3.17 Å", "moved_from_there_Å": 0.13, "initial-state_shift_in_r²SCAN_eV": 0.18, "of_which_the_change_from_the_perfect_film_eV": 0.52, "shift_with_the_hole_eV": {"r²SCAN": -0.01, "LAK": 0.01, "HSE06": 0.01}}], "other_atoms_within_4_Å": {"columns": "the atom (and its neighbours), its distance from the defect in Å, its initial-state shift in r²SCAN, and the change in that from the perfect film, in eV", "rows": ["O 114 (In2Ga) 1.52 0.41 0.47", "Ga 51 (4 O and 1 H, was 5 O) 1.77 0.55 0.43", "O 173 (In2Ga2) 2.22 0.65 0.22", "Ga 66 (5 O) 2.37 0.45 0.41", "Ga 56 (6 O, was 5 O) 2.52 -0.05 -0.02", "In 40 (5 O, was 6 O) 2.61 0.51 0.15", "O 158 (InGa2, was In2Ga2) 2.64 0.27 0.00", "O 165 (In3Ga) 2.69 0.61 0.09", "O 118 (InGa2) 2.73 -0.23 0.04", "O 111 (In3Ga) 2.82 0.05 0.03", "In 32 (6 O) 2.83 0.43 0.15", "O 172 (In2Ga) 2.84 -0.13 0.15", "Ga 71 (4 O) 2.84 0.46 0.01", "O 97 (In3Ga) 2.85 0.45 0.20", "O 116 (In2Ga2) 2.89 1.05 0.57", "O 157 (InGa2) 2.95 -0.26 0.09", "O 110 (In2Ga) 3.15 0.35 0.15", "In 14 (5 O) 3.21 0.16 0.25", "O 128 (In2Ga) 3.25 0.30 0.00", "O 101 (In3Ga, was In3) 3.28 0.39 0.65", "O 144 (In2Ga, was In3Ga) 3.31 0.47 0.13", "In 41 (6 O) 3.34 0.29 0.12", "O 133 (In3Ga) 3.36 0.63 0.60", "In 7 (6 O) 3.47 0.06 0.17", "O 117 (In2Ga2) 3.51 0.34 0.21", "O 152 (In3Ga) 3.53 0.09 0.09", "O 154 (In2Ga) 3.53 -0.43 0.09", "In 17 (5 O, was 4 O) 3.59 0.48 0.29", "O 82 (InGa2, was In2Ga2) 3.68 -0.52 -0.29", "O 136 (In2Ga2) 3.75 0.06 0.22", "O 171 (In3Ga) 3.85 0.79 -0.14", "O 80 (InGa2) 3.86 -0.02 -0.02", "O 78 (In2Ga) 3.88 0.34 0.02", "Ga 58 (4 O) 3.91 0.17 -0.02", "In 45 (5 O, was 6 O) 3.92 0.11 0.32", "Ga 57 (4 O) 3.93 -0.07 -0.09", "O 146 (InGa2) 3.98 0.25 0.24"]}, "initial-state_shifts_in_r²SCAN_of_the_cell's_106_O_other_than_a_hydroxyl's": {"mean_change_from_the_perfect_film_of_the_24_within_4_Å_eV": 0.16, "greatest_eV": {"here": 1.05, "at_the_same_sites_in_the_perfect_film": 0.93}, "number_over_+0.8_eV": {"here": 3, "at_the_same_sites_in_the_perfect_film": 5}}, "rough_addition_to_the_shifts_beside_the_defect_if_it_were_alone,_with_no_background_or_free_carriers,_as_a_point_charge_in_the_film's_calculated_static_permittivity_eV": 0.35, "mean_seconds_for_one_hole_on_16_vCPUs,_with_the_last_two_starting_from_r²SCAN's_orbitals": {"the start in PBEsol": 304, "r²SCAN": 508, "LAK": 731, "HSE06": 2825}, "run_times": ["r²SCAN ground state, with core levels and field gradients, in VASP, 2 runs (180 to 181 atoms): 557 to 672 s each on 16 vCPUs (AMD EPYC, Intel Xeon).", "single points with a core hole in r²SCAN, then LAK, then HSE06, in VASP, 2 runs (181 atoms): 3,794 to 4,945 s each on 16 vCPUs (AMD EPYC).", "LAK ground state, with core levels and field gradients, in VASP (181 atoms): 708 s on 16 vCPUs (Intel Xeon).", "HSE06 ground state, with core levels and field gradients, in VASP (181 atoms): 3,978 s on 16 vCPUs (AMD EPYC)."]}